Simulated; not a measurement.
{"formula": "ZrPtGe", "space_group": "Pnma", "property": "plasma frequency and Fermi velocity", "method": {"name": "r²SCAN", "program": "The DFT code and BoltzTraP2 26.3.1", "known_error": "In our tests on 28 metals, its plasma frequencies missed the measured ones by 13% in the median and were mostly too high, most of all in the magnets Fe and FeSn, at 1.7 and 2.6 times the measured."}, "notes": ["BoltzTraP2 interpolated the bands from 1176 irreducible k-points. The sums over the Fermi surface are at 300 K, without spin–orbit coupling. The plasma frequency is Drude's, unscreened. All electrons are taken to have one mean free path λ, which isn't calculated. Correlations that make electrons heavier are left out.", "The remaining notes are on the crystal's structure and ground state.", "A real form can lie above another if it is made at high pressure or temperature. DFT can also misrank two forms, as r²SCAN puts rutile above anatase, and hcp Co above bcc."], "caution": "Some of these results are doubtful; see the notes after them.", "structure": {"cell": {"a": 6.694, "b": 3.987, "c": 7.699}, "sites": [["Zr", "4c", 0.0271, 0.25, 0.1831], ["Pt", "4c", 0.1443, 0.25, 0.5642], ["Ge", "4c", 0.2543, 0.25, 0.8791]], "relaxed_in": "r²SCAN", "starting_structure": "a measured one from the Crystallography Open Database"}, "values": {"plasma_frequency_eV": 0.95, "rms_fermi_velocity_1e5_m_per_s": 3.26, "resistivity_times_mean_free_path_1e-16_ohm_m2": 183, "lowest_plasma_frequency_eV": 0.86, "highest_plasma_frequency_eV": 1.1, "resistivity_times_mean_free_path_along_best_axis_1e-16_ohm_m2": 136, "resistivity_times_mean_free_path_along_worst_axis_1e-16_ohm_m2": 228}, "ground_state": {"method": "r²SCAN", "program": "dft", "energy_above_hull_meV_per_atom": 58, "magnetic_order": "none"}, "notes_on_the_results": {"notes": ["The plasma frequency is 1.10 eV along b, 0.88 along c and 0.86 along a, with a root mean square of 0.95. On their own k-mesh, these sums have 0.056 states per eV and atom at the Fermi level.", "The resistivity times λ is 136 × 10⁻¹⁶ Ω m² along b, 217 along c and 228 along a, with a harmonic mean of 183.", "In this method it has few carriers, whose number rests on a slight overlap of the bands, so these figures are only rough.", "The remaining notes are on the crystal's structure and ground state.", "The crystal lies 58 meV per atom above another structure of this formula, one built by analogy with a form of TiPtGe, in space group F-43m."]}, "run_times": {"this_property": ["r²SCAN single point with band energies, 7 runs (12 atoms, 224 k-points): from 12 s (bands at 75 k-points) to 38 s (bands at 1,176 k-points) on 16 vCPUs (AMD EPYC), summing to 2.5 min.", "BoltzTraP2, band interpolation and Boltzmann transport, 4 runs (12 atoms, 6 bands): from 2 s (75 irreducible k-points) to 10 s (1,176 irreducible k-points) on 4 vCPUs (AMD EPYC), summing to 19 s.", "Together these used 40 vCPU-minutes."]}}